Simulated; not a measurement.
{"formula": "MgCd2ZnSe4", "space_group": "I-4", "property": "point defect", "of": {"defect": "F on Se's site"}, "method": {"name": "r²SCAN+rVV10 supercell at one k-point, searched from several starting structures in PBEsol, corrected for its size, and set against HSE06's band edges", "program": "VASP 6.6.1, with our DFT code for the band edges and the permittivity, and pydefect 0.10.1 for the correction", "known_error": "Twenty donors' levels were 0.15 eV from measured ones on average, but the seven deeper than 0.1 eV were 0.4 off and the worst 1.4; formation energies were 0.5 eV off for Schottky and Frenkel pairs, nearly all in halides, and a like calculation of neutral oxygen vacancies was 0.8 eV off."}, "notes": ["Charges from +1 to −1 were calculated, in a supercell of 48 atoms whose images lie 11.1 Å apart. There, at one mean-value k-point, away from Γ, VASP relaxed ten defect structures with PBEsol, and then, with r²SCAN+rVV10, the best at each charge that the defect held. A relaxation stops, often at its first step in the second functional, once it is predicted to gain under 4 meV more in the first or 8 meV in the second, and that gain is counted. One that runs out of steps may have up to 50 meV left. The size correction (after Kumagai and Oba) uses a static permittivity of 8.8.", "F₂ is taken as no richer than at 1000 K and 1 bar, and all else is at 0 K.", "Only the nearest neighbours are listed, so longer bonds may be left out.", "The remaining notes are on the crystal's structure and ground state.", "The gap in r²SCAN+rVV10 is typically 20 to 30% too narrow, by our tests."], "structure": {"cell": {"a": 5.946, "c": 11.843}, "sites": [["Mg", "2a", 0, 0, 0], ["Cd", "2b", 0, 0, 0.5], ["Cd", "2c", 0, 0.5, 0.25], ["Zn", "2d", 0, 0.5, 0.75], ["Se", "8g", 0.2299, 0.2579, 0.8716]], "relaxed_in": "r²SCAN+rVV10", "starting_structure": "a calculated one from the Open Quantum Materials Database"}, "values": {"host_band_gap_eV": 2.23, "stable_charges": [1, -1], "transition_levels": [{"charges": "+1/-1", "above_valence_band_eV": 1.75, "below_conduction_band_eV": 0.48}], "formation_energy_with_fermi_level_at_valence_band_top_eV": {"+1": 0.52, "0": 2.51, "-1": 4.02}, "formation_energy_with_fermi_level_in_mid_gap_eV": 1.63, "growth_for_these_energies": {"favours_the_defect": "most", "chemical_potentials_from_elements_at_0_K_eV": {"F": -5.06, "Se": -1.45}, "in_equilibrium_with": ["the phases into which the crystal would decompose, in its place", "elemental Cd", "solid CdSe from the Materials Project", "solid ZnSe from the Materials Project", "solid MgF₂ from the Materials Project"]}, "capture_of_a_carrier": {"charge_before": -1, "captures": "hole", "zero_phonon_line_eV": 1.51, "relaxation_energy_eV": 0.53, "mean_phonon_energy_meV": 19, "huang_rhys_factor": 28.6, "classical_barrier_to_nonradiative_capture_eV": 0.45, "emission_peak_if_radiative_eV": 0.98, "emission_width_at_300_K_eV": 0.4}}, "ground_state": {"method": "r²SCAN+rVV10", "program": "our DFT code", "energy_above_hull_meV_per_atom": 12, "magnetic_order": "none"}, "notes_on_the_results": {"notes": ["Aligned by the mean electrostatic potential, HSE06's valence-band top lies 0.30 eV below r²SCAN+rVV10's, and its conduction-band bottom 0.20 eV above r²SCAN+rVV10's, whose gap is 1.72 eV with the supercell's settings. Unless it is said below, a deep level stays put while those edges move, so its depth changes by that edge's shift.", "The level (+1/−1) takes more than one electron at once (negative U), and there the charge 0 lies 0.24 eV higher.", "At a charge of +1, it has 1 Mg at 1.89 Å and 1 Zn at 2.08 Å, where Se had 1 Zn at 2.45 Å, 1 Mg at 2.56 Å and 2 Cd at 2.64 Å (of which 2 Cd are now 3.49 to 3.67 Å away), and lies 0.6 Å off the site. At a charge of −1, it has 1 Mg at 1.88 Å and 1 Zn at 2.02 Å, where Se had 1 Zn at 2.45 Å, 1 Mg at 2.56 Å and 2 Cd at 2.64 Å (of which 2 Cd are now 3.08 to 3.15 Å away), and lies 1.2 Å off the site, and 2 Cd atoms have moved 0.7 Å towards the defect's site.", "These energies put the crystal 12 meV per atom above its competing phases of other formulas, which is within the functional's error, so it is taken as level with them, which narrows the chemical potentials' range or fixes them.", "At a charge of −1 the defect can capture a hole from the valence-band top, which frees 1.51 eV. The atoms then move, by 5.8 amu^½ Å in mass-weighted distance, and give 0.53 eV to phonons, so the emission peaks at 0.98 eV. Of that relaxation, 0.10 eV is the correction for the cell's size, mostly for the ions' polarisation beyond it. The motion and its forces are only those within the cell. By the forces that set off that motion, the phonons' mean energy is 19 meV, and so the Huang–Rhys factor is 29. That makes the band 0.23 eV wide at half its height in the cold, and 0.40 eV at 300 K. The two states' parabolas cross 0.45 eV up, which is the classical barrier to capture without light. Any error in HSE06's gap passes into these energies. This capture is at the level (0/−1), 1.51 eV above the valence-band top and 0.72 eV below the conduction-band bottom. That isn't among the levels above, since the state at a charge of 0 misses being stable by 0.24 eV where it comes nearest. In that state, with one unpaired electron and 51% of the atoms' spin on two Cd and one Se, it has 1 Mg at 1.91 Å and 1 Zn at 2.08 Å, where Se had 1 Zn at 2.45 Å, 1 Mg at 2.56 Å and 2 Cd at 2.64 Å (of which 2 Cd are now 2.93 to 3.09 Å away), and lies 0.8 Å off the site. Stiff modes rule the phonons' mean energy, so the Huang–Rhys factor is a lower bound. In our tests in GaN, this method's emission peaks were 0.15 to 0.9 eV too low."]}, "run_times": {"this_property": ["Our DFT code, r²SCAN single point, 2 runs (8 atoms): 6 s (4×4×4 k-mesh) and 14 s (200 k-points) on 4 vCPUs.", "Our DFT code, r²SCAN single point with band energies, 3 runs (8 atoms): from 11 s (4×4×4 k-mesh, bands at 62 k-points) to 14 s (5×5×5 k-mesh, bands at 4 k-points) on 4 vCPUs, summing to 39 s.", "Our DFT code, HSE06 single point (8 atoms, 4×4×4 k-mesh): 39 s on 16 vCPUs (AMD EPYC).", "Our DFT code, r²SCAN DFPT Γ-point phonons, permittivity and Born charges with their ground state (8 atoms, 75 k-points, further k-points of its own for the field's response): 43 s on 16 vCPUs (AMD EPYC).", "pydefect, finite-size charge corrections, 10 runs: 2 to 3 s each on 4 vCPUs (AMD EPYC), summing to 27 s.", "Its runs, timed or not, include those on the perfect crystal, and any on an element, but not those behind its hull of competing phases."]}}